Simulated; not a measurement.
{"formula": "Li3LaBi2S6", "space_group": "C2/m", "property": "orbital make-up of the electronic states", "method": {"name": "r²SCAN, with Löwdin's projections of the states", "program": "our DFT code", "known_error": "In our tests on 61 crystals, our DFT code and VASP agreed within 0.05 eV on a centre and 1 point on a share nine times in ten, but another choice of orbitals often changes a share by 10 to 60% of itself, and typically moves a centre by 0.1 eV, or by 0.3 for an early metal's d and 0.7 for a metal's p."}, "notes": ["Our DFT code projects the states on free atoms' orbitals, made orthogonal by Löwdin's method, and our own script averages over energy, so counts and shares are approximate.", "A shell's centre is the mean energy of the middle 80% of its filled states, over all its element's atoms, and its marks are the means around their 10% and 90% points. Its count includes its share of the bonds, so a formally empty shell has one too.", "Energies are from the valence-band top, and states are counted down to −12 eV, or −17 for La 5d, Bi 6s, Bi 6p and S 3p. A shell may have gaps between its marks, so its centre is a mean and needn't be a level. Weight in a distant band can pull a mark far out, and the centre too.", "The shares of the highest filled and the lowest empty state are means over any states that are degenerate with them. Those within 0.3 eV can differ, since a flatter band nearby can outweigh that state.", "The rest of the states lies in shells that aren't named, such as most elements' outer s, or in no orbital, as between the atoms. Most metals' empty p shells aren't projected on, so their neighbours' counts and shares take in part of that weight.", "The d shell of La is wide enough to take in part of the neighbours' states, so its weight in the filled states can be too high.", "The f shell of La is empty in the free atom, so its count is mixed in from other states, and its weight in the filled states depends much on the projection.", "r²SCAN puts the empty f levels of La too low, so their share of the lowest empty states can be too high.", "These states are calculated without spin–orbit coupling, which would split Bi 6p.", "The remaining notes are on the crystal's structure and ground state.", "Without spin–orbit coupling, the gap in r²SCAN of a compound of Pb, Bi or Po can be far wider than the real one, as it is in PbTe and Bi₂Te₃.", "With spin–orbit coupling a gap in r²SCAN is usually too narrow, so it needn't be nearer the real one than the gap without."], "values": {"filled_shells": {"La 5d": {"electrons_per_atom": 1.8, "centre_eV": null, "lower_mark_eV": null, "upper_mark_eV": -0.9}, "La 4f": {"electrons_per_atom": 0.2, "centre_eV": -1.5, "lower_mark_eV": -4.8, "upper_mark_eV": -0.6}, "Bi 6s": {"electrons_per_atom": 2.0, "centre_eV": -9.72, "lower_mark_eV": -13.2, "upper_mark_eV": -2.1}, "Bi 6p": {"electrons_per_atom": 2.1, "centre_eV": null, "lower_mark_eV": null, "upper_mark_eV": -2.3}, "S 3p": {"electrons_per_atom": 4.9, "centre_eV": -2.04, "lower_mark_eV": -3.9, "upper_mark_eV": -0.8}}, "shares_within_0.3_eV_of_the_valence_band_top_percent": {"S 3p": 80, "Bi 6s": 13, "La 5d": 3, "La 4f": 1, "Bi 6p": 1, "the rest": 2}, "shares_within_0.3_eV_of_the_conduction_band_bottom_percent": {"Bi 6p": 49, "S 3p": 18, "La 4f": 11, "La 5d": 1, "the rest": 20}, "shares_of_the_highest_filled_state_percent": {"S 3p": 83, "Bi 6s": 14, "La 4f": 2, "the rest": 2}, "shares_of_the_lowest_empty_state_percent": {"Bi 6p": 52, "S 3p": 18, "La 4f": 8, "La 5d": 1, "the rest": 21}}, "structure": {"cell": {"a": 6.966, "b": 12.155, "c": 6.679, "beta": 109.39}, "sites": [["Li", "2a", 0, 0, 0], ["Li", "4g", 0, 0.311, 0], ["La", "2d", 0, 0.5, 0.5], ["Bi", "4h", 0, 0.1646, 0.5], ["S", "4i", 0.2397, 0, 0.7581], ["S", "8j", 0.2472, 0.1693, 0.2403]], "relaxed_in": "r²SCAN", "starting_structure": "a calculated one from the Alexandria database"}, "ground_state": {"method": "r²SCAN", "program": "our DFT code", "energy_above_hull_meV_per_atom": 19, "magnetic_order": "none"}, "notes_on_the_results": {"notes": ["Part of La 5d lies far down, among the s bands, which pull its lower mark down to −12.1 eV, and can pull its centre too, which comes out at −3.68 eV, so neither is given as a value.", "Part of Bi 6p lies far down, among the s bands, which pull its lower mark down to −11.9 eV, and can pull its centre too, which comes out at −4.32 eV, so neither is given as a value."]}, "run_times": {"this_property": ["Our DFT code, r²SCAN single point with density of states (12 atoms, 100 k-points, 900-point k-mesh for the density of states): 31 s on 16 vCPUs (Intel Xeon)."]}}